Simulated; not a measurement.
{"formula": "Li3CrO4", "space_group": "P2_12_12_1", "property": "lattice thermal conductivity", "of": {"temperature_K": 600}, "method": {"name": "the phonons' Boltzmann equation with three-phonon, four-phonon and isotope scattering but none by spins, and wave-like tunnelling between branches, on forces from r²SCAN+U", "program": "The DFT code, phono3py 4.13 and FourPhonon 1.3, with our own scripts for the force constants", "known_error": "Our test against measurement left out runs that failed such a check."}, "notes": ["The crystal is taken as perfectly ordered, and any mixing of its elements on one kind of site, as in a solid solution, would usually lower the conductivity, and greatly if their masses differ widely.", "The forces are those of the ferromagnetic state that was calculated, at 0 K. Heat that the spins carry is left out, and so is their scattering of phonons. That scattering would lower the lattice's part, above all where the spins are disordered. In our test at 300 K, MnF₂, MnO and MnTe, and NiO and Fe₂O₃ with a U, came out at 0.7 to 1.4 times their measured conductivities, but Cr₂O₃ at 3.4 times.", "An element's sites are numbered in the order in which the structure lists them.", "Wavevectors q are in the reciprocal axes of the conventional cell.", "The remaining notes are on the crystal's structure and ground state.", "r²SCAN+U can choose the wrong magnetic order, or give one to a crystal that really has none.", "With a U, an order of the d orbitals can distort a crystal far more than it really does."], "caution": "Some of these results are doubtful; see the notes after them.", "structure": {"cell": {"a": 5.026, "b": 6.281, "c": 10.775}, "sites": [["Li", "4a", 0.1872, 0.2465, 0.4156], ["Li", "4a", 0.1926, 0.754, 0.4168], ["Li", "4a", 0.1973, 0.0034, 0.172], ["Cr", "4a", 0.1847, 0.4974, 0.6637], ["O", "4a", 0.1548, 0.9981, 0.8375], ["O", "4a", 0.1993, 0.2818, 0.0896], ["O", "4a", 0.2043, 0.4972, 0.3122], ["O", "4a", 0.2146, 0.7256, 0.0879]], "relaxed_in": "r²SCAN+U (U = 1 eV on Cr)", "starting_structure": "a calculated one from the Materials Cloud three-dimensional crystals database, as copied in the data set Massive Atomic Diversity"}, "values": {"conductivity_W_per_m_K": null}, "ground_state": {"method": "r²SCAN+U", "program": "dft", "energy_above_hull_meV_per_atom": 6, "magnetic_order": "ferromagnetic"}, "notes_on_the_results": {"notes": ["Those differ slightly, which adds to the error of any difference between the runs, and can by itself fail a check.", "The conductivity isn't settled, since the fitted force constants miss the cubic forces by 25.6%, where the limit is 25%. That is a failure of the fit, which in a magnet or a metal can come of the electrons changing their state as the atoms move.", "The solution itself came to 2.20 W/(m K), as a mean over directions. That and the figures below may be far off, and count as no values. The force constants were fitted to the forces in 68 randomly displaced supercells, with Born charges found by perturbation theory with PBEsol+U, on the crystal as relaxed in that, with a U of 2.8 eV on Cr.", "By direction, the solution came to 2.20 W/(m K) along a, 2.52 along b and 1.87 along c.", "The heat capacity is 3.54 MJ/(m³ K). In displacements as large as classical thermal motion's, the cubic forces are 30% of the harmonic ones. The strongest bonds set that figure, which says little of a loosely held atom. Over all the modes, most of which carry little heat, the phonons' widths are on average 6.6% of their frequencies, and would be 3.9% without four-phonon scattering. Four-phonon collisions make 34% of the scattering of those that carry the heat.", "Half of the heat is carried by phonons below 77 cm⁻¹, and nine tenths below 241, in a spectrum that reaches 909 and whose widest gap runs from 563 to 739. Half is carried by free paths of over 7.7 nm, in modes that hold 0.62% of the heat capacity. Half is carried by phonons that are faster than 3.4 km/s, and half by those that live longer than 2.2 ps. These medians follow whichever modes still carry the heat, so more scattering can raise them.", "By frequency, in steps of 50 cm⁻¹ from zero, the shares of the heat are 23, 50, 10, 5, 3, 3, 2 and 1%, with 4% above 400. By branch, counted from the lowest at each wavevector, the first 6 carry 21, 24, 14, 6, 12 and 2%, and the other 90 together 21%.", "These are the 8 modes with the largest shares of the heat on this mesh of 147 wavevectors, each with its number of equivalent wavevectors, its frequency, speed and lifetime, and their joint share: branch 3 at q = (0, 1/7, 0), ×2, 51 cm⁻¹, 6.5 km/s, 5.4 ps, 4.1%; branch 3 at q = (1/7, 1/7, 0), ×4, 77 cm⁻¹, 6.2 km/s, 2.5 ps, 3.8%; branch 5 at q = (1/7, 1/7, 1/3), ×8, 100 cm⁻¹, 5.3 km/s, 1.7 ps, 3.5%; branch 5 at q = (0, 1/7, 1/3), ×4, 85 cm⁻¹, 5.3 km/s, 2.3 ps, 2.8%; branch 2 at q = (0, 1/7, 1/3), ×4, 49 cm⁻¹, 3.6 km/s, 4.9 ps, 2.8%; branch 5 at q = (1/7, 0, 1/3), ×4, 86 cm⁻¹, 5.4 km/s, 2.2 ps, 2.8%; branch 1 at q = (0, 0, 1/3), ×2, 33 cm⁻¹, 3.5 km/s, 7.2 ps, 2.6%; branch 2 at q = (0, 1/7, 0), ×2, 32 cm⁻¹, 3.8 km/s, 9.6 ps, 2.5%. The modes nearest Γ also stand for the longer waves that the mesh misses, so their shares, and those of the lowest frequencies, depend on the mesh. The four-phonon rates are sampled at random, so the lifetime and share of a mode that is scattered mostly that way can be far off.", "It would be 34% higher without four-phonon scattering, 1% higher with one isotope of each element, and the same by relaxation times, which treat every collision as resisting the flow. Tunnelling between modes gives 41% of it, or 0.90 W/(m K), which is left out of the shares of the heat above. Our own correction for the longest sound waves, which phono3py's mesh samples poorly, gives 10% of the conductivity. In grains of 100 nm, whose walls scatter every phonon, it is 2.05 W/(m K), or 93% as much. That includes 0.90 W/(m K) of tunnelling, which was calculated again with the walls' scattering added to the modes' widths. Of the heat in those grains, tunnelling aside, half is carried below 80 cm⁻¹ and nine tenths below 262, and the lowest three branches carry 57%. With tunnelling, the conductivity within such a grain is 2.08 W/(m K) along a, 2.34 along b and 1.74 along c. Tunnelling isn't calculated again for the mean values without four-phonon scattering and with one isotope of each element, but is held at 0.90 W/(m K).", "By the fitted force constants, the lowest optical mode at Γ is 81 cm⁻¹, moving the atoms mostly along b, with 48% of its kinetic energy on O (15% on O2 and 14% on O4), 40% on Cr and 12% on Li; and the lowest mode of the waves that double the cell, at q = (0, 0, 1/2), is 49 cm⁻¹, moving the atoms mostly along b, with 47% of its kinetic energy on O (13% on O2 and 12% on O4), 38% on Cr and 15% on Li. A mode can be low because its atoms are heavy, so these shares needn't show which atom is held most loosely.", "At 600 K its phonons are strongly damped. Heat then also shifts their frequencies, which is left out, and can change the value by a third or more.", "A separate calculation of its harmonic spectrum, by frozen waves, found no imaginary mode at its own wavevectors.", "The remaining notes are on the crystal's structure and ground state.", "The crystal's relaxation began in space group Pnma with 32 atoms in the primitive cell, and didn't keep that symmetry.", "The crystal lies 6 meV per atom above another structure of this formula, one from the Materials Project in space group Pmn2_1.", "In our tests on oxides of tetravalent or pentavalent Cr, so narrow a gap in r²SCAN with a U was typically a quarter of HSE06's. So it may be several times too narrow, though the only one that we could set against measurement was too wide."]}, "run_times": {"this_property": ["Drawing of randomly displaced supercells: 3 s on 4 vCPUs (AMD EPYC).", "r²SCAN+U single point, 62 runs (spin-polarised): from 62 s (96 atoms, 8 k-points) to 9.6 min (160 atoms, 2×2×2 k-mesh) on 16 vCPUs (AMD EPYC), summing to 4.1 h.", "r²SCAN+U single point, with its SCF unconverged, 11 runs (spin-polarised): from 8.9 min (128 atoms, 4 k-points) to 61 min (160 atoms, 12 k-points) on 16 vCPUs (AMD EPYC), summing to 4.1 h.", "r²SCAN+U single point, 11 runs (spin-polarised): from 18 min (128 atoms, 4 k-points) to 61 min (160 atoms, 2×2×2 k-mesh) on 32 vCPUs, summing to 7.1 h.", "r²SCAN+U single point (128 atoms, 4 k-points, spin-polarised): 28 min on 16 vCPUs (AMD EPYC).", "PBEsol+U single point, 2 runs (32 atoms, 36 k-points, spin-polarised): 37 to 44 s each on 4 vCPUs (AMD EPYC).", "PBEsol+U single point (32 atoms, 128 k-points, spin-polarised): 32 s on 16 vCPUs (AMD EPYC).", "PBEsol+U search for the lowest filling of the orbitals (32 atoms, 8 k-points, spin-polarised, light settings): 3.4 min on 4 vCPUs (AMD EPYC).", "PBEsol+U relaxation, 2 runs (32 atoms, spin-polarised): 21 s (120 k-points, 2 steps) and 55 s (60 k-points, 8 steps) on 16 vCPUs (AMD EPYC).", "PBEsol+U single point with band energies, 2 runs (32 atoms, 120 k-points, spin-polarised): 30 s (bands at 17 k-points) and 49 s (bands at 90 k-points) on 16 vCPUs (AMD EPYC).", "PBEsol+U DFPT permittivity and Born charges with their ground state (32 atoms, 120 k-points, further k-points of its own for the field's response, spin-polarised): 6.0 min on 16 vCPUs (AMD EPYC).", "phono3py and FourPhonon, phonon Boltzmann transport with three-phonon scattering and randomly sampled four-phonon processes, after a fit of force constants to given forces (32 atoms, 147 three-phonon q-points): 11 min on 16 vCPUs (AMD EPYC).", "Together these used 373 vCPU-hours."]}}